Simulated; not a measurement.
{"property": "capture of carriers at a defect's level", "host": "β-Si₃N₄", "formula": "Si3N4", "space_group": "P6_3/m", "defect": "B on a site of Si next to Ge on a site of Si", "symbol": "B_Si–Ge_Si", "level": "(0/-1)", "series": ["Capture at the levels of B_Si–Ge_Si in β-Si₃N₄", "Capture at the (0/-1) level of B_Si in β-Si₃N₄, alone and with a neighbouring defect", "Capture at the (0/-1) level of Ge_Si in β-Si₃N₄, alone and with a neighbouring defect"], "method": "Every value is calculated by DFT, and not measured, in our plane-wave PAW DFT code. Each is under its method's name: the screened hybrid HSE06; DD-r²SCAN, which is r²SCAN with a share of 1/ε∞ = 0.248 of unscreened exact exchange; the middle-range hybrid HISS; or plain r²SCAN, whose gap is too narrow. The cell has 168 sites, on r²SCAN's lattice, with one mean-value k-point and smooth cutoffs centred on 480 eV (HSE06 and HISS) and 510 eV (DD-r²SCAN and r²SCAN). Each charge's start came from a search of many sites, shapes and spins in r²SCAN and HSE06, on an earlier build. HSE06 relaxed those starts. To find two states that a downhill path joins, one charge's structure is then given the other charge and relaxed. Each method relaxed both states at those spins, and followed each along the line through the minima, with closed shells kept unpolarised. Lower electronic states were searched for at both minima's structures, and not at the other points. The points take a looser SCF tolerance than the default, which moved a test's energy by under 0.2 meV. Where the carrier leaves its orbital on the defect, the difference of the two curves is extended as a straight line. Levels have Kumagai and Oba's correction (Phys. Rev. B 89, 195205), and count from that method's own band edges. The ions beyond the cell are added, as a second vibration that a point charge displaces, to the relaxation energies, Huang–Rhys factors, light, barriers and cross-sections. Cross-sections follow Alkauskas, Yan and Van de Walle (Phys. Rev. B 90, 075202), on each method's anharmonic curves. All take HSE06's electron–phonon coupling with the bands within 26 meV of the edge, uncorrected for the cell's charge, and a point charge's Sommerfeld factor at HSE06's harmonic mean mass. That analysis is by our own code. There is no spin–orbit coupling, dispersion term, vibrational entropy or narrowing of the gap by vibrations.", "lab_check": {"result": "This kind missed most of the marks that were set before it was compared with measurements. Only its levels passed. The figures are HSE06's, mostly for Si, Ge and GaN, and no gate oxide or silicon nitride was checked.", "levels": "Passed in HSE06 and DD-r²SCAN, and missed in the other two. 55 of 57 were found, and missed by 0.13 eV on average (10% of the gap), and by up to 0.67. DD-r²SCAN's missed by 0.13, HISS's by 0.18 and r²SCAN's by 0.28. Differences within a host missed by 0.14 eV, which is 90% of their mean size, though those over 0.2 eV had the right sign in 93% of pairs. The only three in oxides (Ga₂O₃ and ZnO) were all about 0.4 eV too shallow (34 to 71% of their depth). HSE06's gaps of GaN and AlN are 8% too narrow, and the other hybrids' 5 to 16% too wide. Oxides' gaps may be further off.", "relaxation_energies": "Missed. 20 were too large by 0.17 eV on average (53% of the measured mean), as an offset and not a factor, and the other hybrids' were larger still. In GaN about 0.07 eV of that comes from how the measured ones are defined. Changes within a host were good to 28%, and those over 0.1 eV had the right sign in 96% of pairs. Ten phonon energies were 37% too low, largely as they leave out the ions beyond the cell.", "light": "Missed. All 16 energies were too low, by 0.45 eV on average (17%; DD-r²SCAN's missed by 12% and HISS's by 11%) and by up to 1.3 in ZnO, though changes over 0.2 eV within a host all had the right sign. Ten widths in GaN were within 11% on average, but their order was unreliable.", "cross_sections": "Missed badly. 30 of 44 got a value. The 16 that release under three times their relaxation energy were off by a median factor of 10, and by up to 10⁵. The other 14 were off by a median factor of about 6,000, and by up to 10¹⁰ or more, nearly all too low, as were all 7 at attractive centres.", "barriers": "Missed. The cross-sections' own had a value for only 11, which missed by 0.02 eV on average, or as much as their size. Of the 16 classical barriers on the curves, 8 were under 0.1 eV, and the rest were 0.12 to 2.3 eV. So a high barrier or a small cross-section here doesn't show that the real capture is slow."}, "known_error": "A random sample, of 69 levels of 25 defects, was repeated in HSE06 in a cell about twice as large, at one k-point. In gaps over 2 eV the levels moved by 0.3% of the gap on average, the relaxation energies by 1.5% of their mean and the barriers by 5% of theirs. In narrower gaps those were 1.3%, 7% and 27%, the last mostly in a few cases. Cross-sections typically moved under twofold, but at worst by over 10⁵ (in Ge). By the later, fuller set of those repeats, about one in nine distances between the minima, and one in seven Huang–Rhys factors, moved by 10% or more. Searching 26 crossings in all coordinates changed their barriers by about 20% of their mean, and lowered 5 by over 0.1 eV. In a small cell, VASP's HSE06 repeated 172 sums of the two relaxation energies to 0.3% of their mean in the wider gaps, and to 0.5% in the narrower. In one more it ended in another electronic state, and was 55% higher. A barrier that rests on an extended curve is rough. Searching 61 defects again, with three times the random moves, found a lower state at 7 of their 183 stable charges (4%).", "definitions": "Q is the mass-weighted distance along the straight line from the higher charge's minimum (x = 0) to the lower's (x = 1). A charge's relaxation energy is its energy at the other's structure above its own minimum. Its phonon energy is from the cell's curvature along Q about that minimum, and its Huang–Rhys factor counts the phonons in its relaxation. A barrier on the curves is the least classical energy at which the two states meet, with the carrier at its band's edge. Tunnelling or a crossing off the line can make a real activation energy far lower, and a repulsive centre's field adds to it. Marcus's is (released − λ)²/4λ, for the mean relaxation energy λ, where the two are within twofold. A capture is inverted if it releases more than the final charge's relaxation energy. Light's energies are vertical ones, between the level and that band's edge. They're given where they lie in the gap and both charges keep the carrier on the defect, and don't show that it glows. A width is at half height, for a Gaussian. It takes one vibration along the line for all those in the cell, and so is narrower than they would give wherever soft and stiff ones both take part. A cross-section is for direct capture by many phonons alone, into one final structure, and is the coefficient over √(3kT/m), with the density-of-states mass. It leaves out capture through excited or hydrogen-like states, other vibrations, Auger capture and light, so a real one can be far larger. The carrier is taken to be in its band, though many oxides trap holes by themselves. A host's atom between the sites, with an empty site beside it, has sometimes just swung aside by about 1 Å, with its bonds whole. A small v is a vacancy.", "band_gap_eV": {"HSE06": 5.77, "DD-r²SCAN": 6.95, "HISS": 6.62, "r²SCAN": 4.99}, "level_above_valence_band_eV": {"HSE06": 0.85, "DD-r²SCAN": 1.44, "HISS": 1.31, "r²SCAN": 0.38}, "distance_between_the_minima_u½Å": {"HSE06": 1.26, "DD-r²SCAN": 1.36, "HISS": 1.38, "r²SCAN": 1.06}, "longest_move_of_an_atom_Å": {"HSE06": 0.11, "DD-r²SCAN": 0.14, "HISS": 0.14, "r²SCAN": 0.1}, "part_of_each_relaxation_energy_from_ions_beyond_the_cell_eV": 0.21, "states": [{"charge": 0, "net_spin_μB": 1, "structure_in_HSE06": "One B lies on a 4-fold site of Si, with 4 N at 1.58 to 1.69 Å. One Ge lies on a 4-fold site of Si, with 4 N at 1.81 to 1.89 Å. Those two atoms are 3.06 Å apart.", "relaxation_is_a_rough_one_from_an_extended_curve_in": "HSE06 and r²SCAN", "relaxation_energy_eV": {"HSE06": 0.72, "DD-r²SCAN": 0.86, "HISS": 0.93, "r²SCAN": 0.48}, "phonon_energy_meV": {"HSE06": 53, "DD-r²SCAN": 54, "HISS": 55, "r²SCAN": 46}, "Huang_Rhys_factor": {"HSE06": 11.0, "DD-r²SCAN": 14.0, "HISS": 15.0, "r²SCAN": 7.5}}, {"charge": -1, "net_spin_μB": 0, "structure_in_HSE06": "One B lies on a 4-fold site of Si, with 4 N at 1.58 to 1.63 Å. One Ge lies on a 4-fold site of Si, with 4 N at 1.80 to 1.86 Å. Those two atoms are 2.90 Å apart.", "relaxation_energy_eV": {"HSE06": 0.9, "DD-r²SCAN": 1.03, "HISS": 1.07, "r²SCAN": 0.72}, "phonon_energy_meV": {"HSE06": 63, "DD-r²SCAN": 64, "HISS": 65, "r²SCAN": 63}, "Huang_Rhys_factor": {"HSE06": 13.0, "DD-r²SCAN": 14.0, "HISS": 15.0, "r²SCAN": 9.6}}], "electron_capture": {"reaction": "B_Si–Ge_Si(0) + e⁻ → B_Si–Ge_Si(-1)", "centre": "neutral", "energy_released_eV": {"HSE06": 4.92, "DD-r²SCAN": 5.51, "HISS": 5.32, "r²SCAN": 4.6}, "barrier_on_the_curves_eV": {"HSE06": "over 2.5", "DD-r²SCAN": "over 2.5", "HISS": "over 2.5", "r²SCAN": "over 2.5"}, "Marcus's_barrier_eV": {"HSE06": "over 2.5", "DD-r²SCAN": "over 2.5", "HISS": "over 2.5", "r²SCAN": "over 2.5"}, "emitted_light_eV": {"HSE06": 4.02, "DD-r²SCAN": 4.48, "HISS": 4.24, "r²SCAN": 3.89}, "its_width_at_0_K_eV": {"HSE06": 0.63, "DD-r²SCAN": 0.66, "HISS": 0.67, "r²SCAN": 0.61}, "absorbed_light_that_frees_the_carrier_eV": {"DD-r²SCAN": 6.37, "HISS": 6.25}, "doubts_on_the_cross_section": "In HSE06 the capture releases over three times its relaxation energy, where one vibration gives far too little, and other routes usually take over. The coupling along the line is very weak, as it is where symmetry forbids it, so other vibrations, or a band just past the edge, may carry the capture.", "direct_multiphonon_cross_section_at_300_K_cm²": {"HSE06": "under 1e-24", "DD-r²SCAN": "under 1e-24", "HISS": "under 1e-24", "r²SCAN": "under 1e-24"}, "in_HSE06": {"coupling_eV_per_u½Å": 0.0005, "coupling_taken_at": "B_Si–Ge_Si(0)", "Sommerfeld_factor_at_300_K": 1.0}}, "hole_capture": {"reaction": "B_Si–Ge_Si(-1) + h⁺ → B_Si–Ge_Si(0)", "centre": "attractive", "energy_released_eV": {"HSE06": 0.85, "DD-r²SCAN": 1.44, "HISS": 1.31, "r²SCAN": 0.38}, "barrier_rests_on_an_extended_curve_in": "HSE06, DD-r²SCAN, HISS and r²SCAN", "barrier_on_the_curves_eV": {"HSE06": 0.01, "HISS": 0.05, "r²SCAN": 0.01}, "Marcus's_barrier_eV": {"HSE06": 0.0, "DD-r²SCAN": 0.06, "HISS": 0.02, "r²SCAN": 0.02}, "emitted_light_eV": {"DD-r²SCAN": 0.58, "HISS": 0.38}, "absorbed_light_that_frees_the_carrier_eV": {"HSE06": 1.75, "DD-r²SCAN": 2.47, "HISS": 2.38, "r²SCAN": 1.1}, "doubts_on_the_cross_section": "A value over 4.2e-14 cm² passes what s-wave scattering allows at 300 K, so it only shows that the capture is very fast.", "direct_multiphonon_cross_section_at_300_K_cm²": {"HSE06": 2.6e-13, "DD-r²SCAN": 4e-14, "HISS": 1.4e-13, "r²SCAN": 2.1e-13}, "its_range_among_the_hybrids_in_decades": 0.8, "in_HSE06": {"coupling_eV_per_u½Å": 0.061, "coupling_taken_at": "B_Si–Ge_Si(0)", "Sommerfeld_factor_at_300_K": 21.0, "coefficient_at_300_K_cm³_per_s": 3.1e-06, "cross_section_cm²": {"150 K": 5.3e-13, "450 K": 1.7e-13}, "its_activation_energy_near_300_K_eV": -0.03}}, "agreement_between_methods": {"the_level_lies": {"in the gap's lower half": "HSE06, DD-r²SCAN, HISS and r²SCAN"}, "the_lower_barrier_on_the_curves_is": {"the hole's": "HSE06, DD-r²SCAN, HISS and r²SCAN"}, "the_electron's_capture_is": {"inverted": "HSE06, DD-r²SCAN, HISS and r²SCAN"}, "the_hole's_capture_is": {"inverted": "HSE06, DD-r²SCAN and HISS", "not inverted": "r²SCAN"}, "range_of_λ_among_the_hybrids_as_percent_of_its_mean": 21}, "atoms_in_HSE06": {"orbital_that_takes_the_carrier": "By Löwdin's projections at x = 0.5 and one k-point, which can make like atoms differ, it has 59% on N4 (mostly p), 8% on N9 (mostly p) and 8% on N8 (mostly p), and 4% on the half of the atoms that is furthest from the defect.", "bonds_and_near_distances_that_change_most_Å_from_0_to_-1": ["N4–B1 1.689 → 1.577", "N4–Si1 1.809 → 1.708", "N4–Ge1 1.887 → 1.801", "N3–B1 1.585 → 1.632", "N2–B1 1.577 → 1.613", "N1–B1 1.576 → 1.612"], "columns": "atom | place at x = 0, in Å from the defect's middle | move to x = 1, in Å | moments at x = 0 and 1, in μB | Bader charges likewise", "nearest_atoms": ["B1 | 1.52 -0.17 0.00 | -0.09 -0.07 0.00 | 0.01 0.00 | 2.26 2.26", "Ge1 | -1.52 0.17 0.00 | 0.08 -0.04 0.00 | 0.02 0.00 | 2.24 2.24", "N1 | 2.22 -0.64 1.34 | -0.01 -0.01 0.01 | 0.02 0.00 | -2.31 -2.33", "N2 | 2.22 -0.64 -1.34 | -0.01 -0.01 -0.01 | 0.03 0.00 | -2.31 -2.32", "N3 | 1.22 1.39 0.00 | -0.02 -0.01 0.00 | 0.00 0.00 | -2.33 -2.32", "N4 | 0.01 -0.93 0.00 | 0.00 0.00 0.00 | 0.65 0.00 | -1.52 -2.06", "N5 | -1.60 1.13 -1.53 | 0.00 -0.01 0.00 | 0.01 0.00 | -2.15 -2.17", "N6 | -1.60 1.13 1.53 | 0.00 -0.01 0.00 | 0.01 0.00 | -2.15 -2.17", "N7 | -2.98 -0.94 0.00 | 0.01 0.01 0.00 | 0.00 0.00 | -2.17 -2.19", "Si1 | -0.34 -2.70 0.01 | 0.01 0.10 0.00 | 0.03 0.00 | 3.18 3.18", "N8 | -0.19 -0.91 -2.81 | 0.00 0.00 -0.10 | 0.07 0.00 | -2.34 -2.39", "N9 | -0.19 -0.92 2.81 | 0.00 0.00 0.10 | 0.07 0.00 | -2.34 -2.39"]}, "curves_in_HSE06": {"columns": "x | Q in u½Å | the cell's energy in eV above its own minimum, of B_Si–Ge_Si(0) | of B_Si–Ge_Si(-1). Brackets mark a point that the curve leaves out, as one charge's electrons are changing their state there or before it, and a dash one that wasn't obtained.", "points": ["-2.27 | -2.87 | 2.587 | 6.340", "-1.65 | -2.08 | 1.390 | 4.334", "-1.07 | -1.35 | 0.594 | 2.755", "-0.52 | -0.65 | 0.140 | 1.542", "0.00 | 0.00 | 0.000 | 0.698", "0.25 | 0.32 | 0.033 | 0.400", "0.50 | 0.63 | 0.131 | 0.181", "0.75 | 0.95 | 0.287 | 0.046", "1.00 | 1.26 | (0.482) | 0.000", "1.44 | 1.82 | (0.746) | 0.150", "1.87 | 2.36 | – | 0.615", "2.29 | 2.89 | – | 1.417", "2.72 | 3.43 | – | 2.620"]}, "host_crystal": {"primitive_cell_Å": ["0.0000 0.0000 -2.9061", "3.8027 -6.5865 0.0000", "-7.6055 0.0000 0.0000"], "supercell_matrix": [[0, 2, 1], [0, 1, -1], [-4, -1, 0]], "nearest_image_Å": 13.2, "means_over_directions_in_r²SCAN": {"optical_permittivity": 4.02, "static_permittivity": 7.75, "mean_longitudinal_optical_phonon_meV": 130}, "masses_of_one_band_and_valley_in_HSE06": {"electron": {"density_of_states": 0.71, "harmonic_mean": 0.47}, "hole": {"density_of_states": 1.0, "harmonic_mean": 0.96}}}, "run_times": ["HSE06 relaxation and search for lower electronic states in our DFT code, 3 runs (168 atoms): 19 to 24 s each on one H100.", "HSE06 in our DFT code: both charges' relaxations, the points of both curves, and the searches for lower electronic states (168 atoms): 128 s on one H100.", "HSE06 relaxation of the perfect supercell, and band edges in the primitive cell, in our DFT code (168 atoms): 27 s on one H200.", "HSE06 electron–phonon couplings with the band edges in our DFT code (168 atoms): 97 s on one H100.", "DD-r²SCAN in our DFT code: both charges' relaxations, the points of both curves, and the searches for lower electronic states (168 atoms): 143 s on one H100.", "DD-r²SCAN relaxation of the perfect supercell, and band edges in the primitive cell, in our DFT code (168 atoms): 17 s on one H200.", "HISS in our DFT code: both charges' relaxations, the points of both curves, and the searches for lower electronic states (168 atoms): 205 s on one H100.", "HISS relaxation of the perfect supercell, and band edges in the primitive cell, in our DFT code (168 atoms): 37 s on one H200.", "r²SCAN in our DFT code: both charges' relaxations, the points of both curves, and the searches for lower electronic states (168 atoms): 505 s on 32 vCPUs (AMD EPYC 9755).", "r²SCAN relaxation of the perfect supercell, and band edges in the primitive cell, in our DFT code (168 atoms): 12 s on 32 vCPUs (AMD EPYC)."]}